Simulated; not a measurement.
{"formula": "Sc2VO4(AsO4)", "space_group": "I-4m2", "property": "electric field gradients and quadrupole couplings", "method": {"name": "r²SCAN", "program": "dft", "known_error": "In our tests on 74 crystals, 83 quadrupole couplings of various elements lay typically 10% from the measured ones, and within 25% four times in five, though small ones can be far off."}, "notes": ["The gradients are for atoms at rest. Vzz is the tensor's principal value of largest size. A coupling is the size of eQVzz/h, for the isotope's tabulated quadrupole moment Q (Stone, IAEA, INDC(NDS)-0833, 2021). A site's number counts its element's sites in the structure's order.", "The remaining notes are on the crystal's structure and ground state.", "In our tests on thirteen oxides of pentavalent V, the gap in r²SCAN was from 13% narrower than the measured one to 30% wider, and more often wider."], "structure": {"cell": {"a": 6.753, "c": 6.119}, "sites": [["Sc", "2a", 0, 0, 0], ["Sc", "2c", 0, 0.5, 0.25], ["V", "2b", 0, 0, 0.5], ["As", "2d", 0, 0.5, 0.75], ["O", "8i", 0.1915, 0, 0.6806], ["O", "8i", 0.3123, 0, 0.0687]], "relaxed_in": "r²SCAN", "starting_structure": "a calculated one, made by putting other elements into a structure from the Materials Project or the Crystallography Open Database and relaxing it with the learned potential PET-OMat"}, "values": {"sites": {"Sc1": {"Vzz_1e21_V_per_m2": 3.25, "asymmetry": 0.0, "isotope": "45Sc", "quadrupole_coupling_size_MHz": 17.3, "highest_NQR_line_MHz": 3.7}, "Sc2": {"Vzz_1e21_V_per_m2": 2.94, "asymmetry": 0.0, "isotope": "45Sc", "quadrupole_coupling_size_MHz": 15.6, "highest_NQR_line_MHz": 3.35}, "V": {"Vzz_1e21_V_per_m2": -4.05, "asymmetry": 0.0, "isotope": "51V", "quadrupole_coupling_size_MHz": 5.09, "highest_NQR_line_MHz": 1.09}, "As": {"Vzz_1e21_V_per_m2": -2.98, "asymmetry": 0.0, "Vzz_axis": "along c", "isotope": "75As", "quadrupole_coupling_size_MHz": 22.4, "highest_NQR_line_MHz": 11.2}, "O1": {"Vzz_1e21_V_per_m2": -2.22, "asymmetry": 0.69, "isotope": "17O", "quadrupole_coupling_size_MHz": 1.37, "highest_NQR_line_MHz": 0.382}, "O2": {"Vzz_1e21_V_per_m2": 12.7, "asymmetry": 0.22, "isotope": "17O", "quadrupole_coupling_size_MHz": 7.84, "highest_NQR_line_MHz": 2.33}}}, "ground_state": {"method": "r²SCAN", "program": "dft", "energy_above_hull_meV_per_atom": 1, "magnetic_order": "none"}, "notes_on_the_results": {"notes": ["By Löwdin's projections, As's p orbital along the axis of Vzz holds 0.65 electrons, and the two across it 0.68 each on average. These counts move charge from anions to cations, so they compare only between sites with like neighbours, and to about 0.03 electron. In our tests an imbalance of under 0.2 electron followed the gradient poorly."]}, "run_times": {"this_property": ["r²SCAN single point with electric field gradients (12 atoms, 256 k-points): 11 s on 4 vCPUs (AMD EPYC).", "r²SCAN single point (12 atoms, 256 k-points): 13 s on 4 vCPUs (AMD EPYC).", "Together these used 96 vCPU-seconds."]}}